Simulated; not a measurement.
{"material": "amorphous Al₀.₈Si₀.₂O₀.₉₇N₀.₄₂ on GaN", "family": "amorphous insulators on GaN and silicon carbide", "design": {"channel": "GaN", "host": "Al", "guest": "Si", "share": 0.2, "nitrogen": 0.3}, "what": "one periodic stack of amorphous Al₀.₈Si₀.₂O₀.₉₇N₀.₄₂ and GaN(0001), with two interfaces", "formula": "Al46Ga120H18N146O61Si11", "method": "Quenched from the melt with the learned potential PET-MAD, and partly relaxed in r²SCAN with the channel's inner planes held. The barriers use this stack's line-up, HSE06 edges for the channel, and dielectric-dependent PBE0 edges for the vibrating glass. The channel is two mirrored halves, whose backs are capped with hydrogen and face each other across a gap.", "check_against_measurements": {"summary": "Barriers for holes were compared with 18 photoemission values from three groups, mostly of simple oxides on GaN. A change of insulator within one group's values was 0.63 eV off, against 1.03 eV for predicting no change, but among the metal oxides alone it was hardly better than predicting no change. Barriers for electrons failed the same check (1.6 eV off, no better than no change), and oxynitrides, the interface's own dipole and the other properties are unchecked.", "properties": {"barrier for holes": {"bar": "missed, with an error in a change of 0.63 eV, where 0.5 was allowed and predicting no change gives 1.03", "least_change_taken_as_resolved": "0.65 eV"}}, "failed": {"barrier for electrons": "an error in a change of 1.63 eV, against a bar of 0.50 and 1.60 for predicting no change"}}, "known_limit": "Against 12 measured cases on GaN and SiC, ten of this method's conduction edges were within about 0.8 eV, as often high as low. MgO's was about 3 eV too low, and that of an oxide of Al and Ti 1.5 eV too high. So a change in the barrier for electrons between insulators was no better than predicting none.", "caveats": ["By our own rule, a cell is partly crystallised if its cations' strongest Bragg peak is over half a perfect crystal's. Glassy ones have 0.15 to 0.4 of it, and some lie between.", "The hybrid's gaps of these glasses can miss those of real films by about 2 eV either way. Silica's is 9.9 eV against a measured 8.9 (Afanas'ev and Stesmans, 2000), and MgO's barriers on GaN are 2.3 eV for holes and 0.1 for electrons, against a measured 1.2 and 2.8 (Supardan and colleagues, 2019)."], "against_photoemission": "This very pair wasn't compared. In the check's Al₂O₃ on GaN, the insulator's conduction edge over the channel's valence edge is 0.13 eV above the median of 3 series of measurements (whose values span 0.8 eV), and the barrier for holes is within 0.1 eV of the median of 2 series of measurements (whose values span 0.8 eV). Nitrogen moves the valence edge, and this design may miss by another amount.", "quench_ps": 13.8, "partly_crystallised": false, "strongest_bragg_peak_of_the_cations": 0.195, "barriers_ev": {"electrons": 2.914, "holes": -0.162}, "r2scan_gap_at_one_k_point_ev": 0.197, "largest_force_left_ev_angstrom": 0.056, "structure_from_learned_potential": {"lattice_angstrom": [[9.567, 5.524, 0.0], [-9.567, 5.524, 0.0], [0.0, 0.0, 47.617]], "sites_fractional": [["Ga", 0.9979, 0.4999, 0.5877], ["Ga", 0.1611, 0.8271, 0.5868], ["Ga", 0.9832, 0.9877, 0.5883], ["Ga", 0.1563, 0.3274, 0.5906], ["Ga", 0.3296, 0.6651, 0.5908], ["Ga", 0.3177, 0.1578, 0.5873], ["Ga", 0.4892, 0.4932, 0.5863], ["Ga", 0.6596, 0.8284, 0.5891], ["Ga", 0.4931, 0.0006, 0.5912], ["Ga", 0.6597, 0.3264, 0.5909], ["Ga", 0.8253, 0.6562, 0.5911], ["Ga", 0.8281, 0.1627, 0.5885], ["N", 0.1667, 0.6654, 0.5747], ["N", 0.3265, 0.9951, 0.5752], ["N", 0.1508, 0.1598, 0.5755], ["N", 0.3227, 0.4956, 0.5759], ["N", 0.4949, 0.8332, 0.577], ["N", 0.491, 0.3259, 0.5756], ["N", 0.6612, 0.6605, 0.576], ["N", 0.8232, 0.9929, 0.575], ["N", 0.6595, 0.1618, 0.5758], ["N", 0.8267, 0.4929, 0.5762], ["N", 0.9919, 0.8239, 0.5757], ["N", 0.996, 0.3322, 0.5757], ["Ga", 0.1675, 0.6666, 0.5341], ["Ga", 0.3335, 0.9994, 0.5343], ["Ga", 0.1644, 0.1664, 0.5345], ["Ga", 0.3311, 0.4995, 0.5347], ["Ga", 0.4993, 0.8338, 0.5354], ["Ga", 0.4997, 0.3322, 0.5345], ["Ga", 0.6669, 0.6665, 0.5348], ["Ga", 0.832, 0.9992, 0.5343], ["Ga", 0.6655, 0.1661, 0.535], ["Ga", 0.8322, 0.499, 0.535], ["Ga", 0.9987, 0.8318, 0.5346], ["Ga", 1.0, 0.3332, 0.5347], ["N", 0.0, 0.5, 0.5212], ["N", 0.1667, 0.8333, 0.5212], ["N", 0.0, 0.0, 0.5212], ["N", 0.1667, 0.3333, 0.5212], ["N", 0.3333, 0.6667, 0.5212], ["N", 0.3333, 0.1667, 0.5212], ["N", 0.5, 0.5, 0.5212], ["N", 0.6667, 0.8333, 0.5212], ["N", 0.5, 0.0, 0.5212], ["N", 0.6667, 0.3333, 0.5212], ["N", 0.8333, 0.6667, 0.5212], ["N", 0.8333, 0.1667, 0.5212], ["Ga", 0.0, 0.5, 0.4801], ["Ga", 0.1667, 0.8333, 0.4801], ["Ga", 0.0, 0.0, 0.4801], ["Ga", 0.1667, 0.3333, 0.4801], ["Ga", 0.3333, 0.6667, 0.4801], ["Ga", 0.3333, 0.1667, 0.4801], ["Ga", 0.5, 0.5, 0.4801], ["Ga", 0.6667, 0.8333, 0.4801], ["Ga", 0.5, 0.0, 0.4801], ["Ga", 0.6667, 0.3333, 0.4801], ["Ga", 0.8333, 0.6667, 0.4801], ["Ga", 0.8333, 0.1667, 0.4801], ["N", 0.1667, 0.6667, 0.4667], ["N", 0.3333, 1.0, 0.4667], ["N", 0.1667, 0.1667, 0.4667], ["N", 0.3333, 0.5, 0.4667], ["N", 0.5, 0.8333, 0.4667], ["N", 0.5, 0.3333, 0.4667], ["N", 0.6667, 0.6667, 0.4667], ["N", 0.8333, 1.0, 0.4667], ["N", 0.6667, 0.1667, 0.4667], ["N", 0.8333, 0.5, 0.4667], ["N", 0.0, 0.8333, 0.4667], ["N", 1.0, 0.3333, 0.4667], ["Ga", 0.1667, 0.6667, 0.4256], ["Ga", 0.3333, 1.0, 0.4256], ["Ga", 0.1667, 0.1667, 0.4256], ["Ga", 0.3333, 0.5, 0.4256], ["Ga", 0.5, 0.8333, 0.4256], ["Ga", 0.5, 0.3333, 0.4256], ["Ga", 0.6667, 0.6667, 0.4256], ["Ga", 0.8333, 1.0, 0.4256], ["Ga", 0.6667, 0.1667, 0.4256], ["Ga", 0.8333, 0.5, 0.4256], ["Ga", 0.0, 0.8333, 0.4256], ["Ga", 1.0, 0.3333, 0.4256], ["N", 0.0, 0.5, 0.4122], ["N", 0.1667, 0.8333, 0.4122], ["N", 0.0, 0.0, 0.4122], ["N", 0.1667, 0.3333, 0.4122], ["N", 0.3333, 0.6667, 0.4122], ["N", 0.3333, 0.1667, 0.4122], ["N", 0.5, 0.5, 0.4122], ["N", 0.6667, 0.8333, 0.4122], ["N", 0.5, 0.0, 0.4122], ["N", 0.6667, 0.3333, 0.4122], ["N", 0.8333, 0.6667, 0.4122], ["N", 0.8333, 0.1667, 0.4122], ["Ga", 0.0, 0.5, 0.3711], ["Ga", 0.1667, 0.8333, 0.3711], ["Ga", 0.0, 0.0, 0.3711], ["Ga", 0.1667, 0.3333, 0.3711], ["Ga", 0.3333, 0.6667, 0.3711], ["Ga", 0.3333, 0.1667, 0.3711], ["Ga", 0.5, 0.5, 0.3711], ["Ga", 0.6667, 0.8333, 0.3711], ["Ga", 0.5, 0.0, 0.3711], ["Ga", 0.6667, 0.3333, 0.3711], ["Ga", 0.8333, 0.6667, 0.3711], ["Ga", 0.8333, 0.1667, 0.3711], ["N", 0.1667, 0.6667, 0.3576], ["N", 0.3333, 1.0, 0.3576], ["N", 0.1667, 0.1667, 0.3576], ["N", 0.3333, 0.5, 0.3576], ["N", 0.5, 0.8333, 0.3576], ["N", 0.5, 0.3333, 0.3576], ["N", 0.6667, 0.6667, 0.3576], ["N", 0.8333, 1.0, 0.3576], ["N", 0.6667, 0.1667, 0.3576], ["N", 0.8333, 0.5, 0.3576], ["N", 0.0, 0.8333, 0.3576], ["N", 1.0, 0.3333, 0.3576], ["H", 0.3333, 1.0, 0.3362], ["H", 0.1667, 0.1667, 0.3362], ["H", 0.3333, 0.5, 0.3362], ["H", 0.5, 0.8333, 0.3362], ["H", 0.6667, 0.6667, 0.3362], ["H", 0.6667, 0.1667, 0.3362], ["H", 0.8333, 0.5, 0.3362], ["H", 0.0, 0.8333, 0.3362], ["H", 1.0, 0.3333, 0.3362], ["Ga", 0.018, 0.5103, 0.997], ["Ga", 0.1749, 0.8416, 0.0017], ["Ga", 0.004, 0.0108, 0.0008], ["Ga", 0.1764, 0.3382, 0.9977], ["Ga", 0.3452, 0.674, 0.0011], ["Ga", 0.3372, 0.1777, 0.0017], ["Ga", 0.5133, 0.5097, 0.001], ["Ga", 0.6787, 0.8458, 0.0027], ["Ga", 0.5042, 0.0105, 0.0018], ["Ga", 0.6769, 0.3447, 0.0037], ["Ga", 0.8445, 0.6721, 0.0001], ["Ga", 0.838, 0.1724, 0.0012], ["N", 0.18, 0.6774, 0.0142], ["N", 0.3376, 0.0101, 0.0143], ["N", 0.1723, 0.1756, 0.0142], ["N", 0.3426, 0.5039, 0.0134], ["N", 0.5084, 0.8441, 0.0134], ["N", 0.5069, 0.3417, 0.0138], ["N", 0.6784, 0.6757, 0.0138], ["N", 0.8378, 0.0092, 0.0159], ["N", 0.6722, 0.1753, 0.0146], ["N", 0.8488, 0.5087, 0.0136], ["N", 0.0054, 0.8411, 0.0127], ["N", 0.0092, 0.3392, 0.0114], ["Ga", 0.1679, 0.6675, 0.0547], ["Ga", 0.3335, 0.0009, 0.0552], ["Ga", 0.1669, 0.1683, 0.0548], ["Ga", 0.3337, 0.4995, 0.0545], ["Ga", 0.5005, 0.8343, 0.0549], ["Ga", 0.5003, 0.3342, 0.0553], ["Ga", 0.6684, 0.6676, 0.055], ["Ga", 0.834, 0.0014, 0.0558], ["Ga", 0.6676, 0.1673, 0.0554], ["Ga", 0.837, 0.502, 0.0547], ["Ga", 0.0004, 0.8344, 0.0545], ["Ga", 0.002, 0.3348, 0.0536], ["N", 0.0, 0.5, 0.068], ["N", 0.1667, 0.8333, 0.068], ["N", 0.0, 0.0, 0.068], ["N", 0.1667, 0.3333, 0.068], ["N", 0.3333, 0.6667, 0.068], ["N", 0.3333, 0.1667, 0.068], ["N", 0.5, 0.5, 0.068], ["N", 0.6667, 0.8333, 0.068], ["N", 0.5, 0.0, 0.068], ["N", 0.6667, 0.3333, 0.068], ["N", 0.8333, 0.6667, 0.068], ["N", 0.8333, 0.1667, 0.068], ["Ga", 0.0, 0.5, 0.1091], ["Ga", 0.1667, 0.8333, 0.1091], ["Ga", 0.0, 0.0, 0.1091], ["Ga", 0.1667, 0.3333, 0.1091], ["Ga", 0.3333, 0.6667, 0.1091], ["Ga", 0.3333, 0.1667, 0.1091], ["Ga", 0.5, 0.5, 0.1091], ["Ga", 0.6667, 0.8333, 0.1091], ["Ga", 0.5, 0.0, 0.1091], ["Ga", 0.6667, 0.3333, 0.1091], ["Ga", 0.8333, 0.6667, 0.1091], ["Ga", 0.8333, 0.1667, 0.1091], ["N", 0.1667, 0.6667, 0.1225], ["N", 0.3333, 1.0, 0.1225], ["N", 0.1667, 0.1667, 0.1225], ["N", 0.3333, 0.5, 0.1225], ["N", 0.5, 0.8333, 0.1225], ["N", 0.5, 0.3333, 0.1225], ["N", 0.6667, 0.6667, 0.1225], ["N", 0.8333, 1.0, 0.1225], ["N", 0.6667, 0.1667, 0.1225], ["N", 0.8333, 0.5, 0.1225], ["N", 0.0, 0.8333, 0.1225], ["N", 1.0, 0.3333, 0.1225], ["Ga", 0.1667, 0.6667, 0.1636], ["Ga", 0.3333, 1.0, 0.1636], ["Ga", 0.1667, 0.1667, 0.1636], ["Ga", 0.3333, 0.5, 0.1636], ["Ga", 0.5, 0.8333, 0.1636], ["Ga", 0.5, 0.3333, 0.1636], ["Ga", 0.6667, 0.6667, 0.1636], ["Ga", 0.8333, 1.0, 0.1636], ["Ga", 0.6667, 0.1667, 0.1636], ["Ga", 0.8333, 0.5, 0.1636], ["Ga", 0.0, 0.8333, 0.1636], ["Ga", 1.0, 0.3333, 0.1636], ["N", 0.0, 0.5, 0.1771], ["N", 0.1667, 0.8333, 0.1771], ["N", 0.0, 0.0, 0.1771], ["N", 0.1667, 0.3333, 0.1771], ["N", 0.3333, 0.6667, 0.1771], ["N", 0.3333, 0.1667, 0.1771], ["N", 0.5, 0.5, 0.1771], ["N", 0.6667, 0.8333, 0.1771], ["N", 0.5, 0.0, 0.1771], ["N", 0.6667, 0.3333, 0.1771], ["N", 0.8333, 0.6667, 0.1771], ["N", 0.8333, 0.1667, 0.1771], ["Ga", 0.0, 0.5, 0.2182], ["Ga", 0.1667, 0.8333, 0.2182], ["Ga", 0.0, 0.0, 0.2182], ["Ga", 0.1667, 0.3333, 0.2182], ["Ga", 0.3333, 0.6667, 0.2182], ["Ga", 0.3333, 0.1667, 0.2182], ["Ga", 0.5, 0.5, 0.2182], ["Ga", 0.6667, 0.8333, 0.2182], ["Ga", 0.5, 0.0, 0.2182], ["Ga", 0.6667, 0.3333, 0.2182], ["Ga", 0.8333, 0.6667, 0.2182], ["Ga", 0.8333, 0.1667, 0.2182], ["N", 0.1667, 0.6667, 0.2316], ["N", 0.3333, 1.0, 0.2316], ["N", 0.1667, 0.1667, 0.2316], ["N", 0.3333, 0.5, 0.2316], ["N", 0.5, 0.8333, 0.2316], ["N", 0.5, 0.3333, 0.2316], ["N", 0.6667, 0.6667, 0.2316], ["N", 0.8333, 1.0, 0.2316], ["N", 0.6667, 0.1667, 0.2316], ["N", 0.8333, 0.5, 0.2316], ["N", 0.0, 0.8333, 0.2316], ["N", 1.0, 0.3333, 0.2316], ["H", 0.3333, 1.0, 0.253], ["H", 0.1667, 0.1667, 0.253], ["H", 0.3333, 0.5, 0.253], ["H", 0.5, 0.8333, 0.253], ["H", 0.6667, 0.6667, 0.253], ["H", 0.6667, 0.1667, 0.253], ["H", 0.8333, 0.5, 0.253], ["H", 0.0, 0.8333, 0.253], ["H", 1.0, 0.3333, 0.253], ["O", 0.0933, 0.8551, 0.8135], ["O", 0.6942, 0.8511, 0.9631], ["Al", 0.556, 0.6938, 0.9491], ["O", 0.4859, 0.4877, 0.7102], ["N", 0.0858, 0.9411, 0.6756], ["O", 0.5946, 0.7154, 0.7357], ["Al", 0.6532, 0.8909, 0.7484], ["O", 0.7493, 0.1132, 0.868], ["N", 0.5065, 0.1841, 0.8701], ["Al", 0.0509, 0.691, 0.9453], ["O", 0.3203, 0.1777, 0.9623], ["O", 0.6196, 0.6089, 0.6642], ["Al", 0.4521, 0.1726, 0.6426], ["O", 0.4827, 0.7173, 0.6823], ["O", 0.4163, 0.8751, 0.8981], ["O", 0.3636, 0.0893, 0.9157], ["O", 0.0031, 0.0324, 0.7229], ["Al", 0.6588, 0.1878, 0.9497], ["O", 0.2786, 0.5934, 0.9104], ["O", 0.3044, 0.8735, 0.7809], ["Si", 0.9705, 0.2329, 0.648], ["Al", 0.9395, 0.4916, 0.8488], ["N", 0.449, 0.6791, 0.8644], ["N", 0.1575, 0.8816, 0.7306], ["Si", 0.6043, 0.3251, 0.7508], ["Al", 0.0967, 0.7324, 0.8755], ["O", 0.8593, 0.6368, 0.9594], ["Al", 0.6861, 0.2176, 0.8785], ["O", 0.1959, 0.5466, 0.6832], ["Al", 0.8095, 0.1717, 0.702], ["O", 0.013, 0.6413, 0.6805], ["O", 0.0738, 0.7278, 0.9109], ["N", 0.0141, 0.1419, 0.8646], ["Si", 0.4291, 0.7375, 0.8964], ["O", 0.7554, 0.8756, 0.8633], ["Al", 0.7901, 0.7808, 0.6465], ["Al", 0.2216, 0.5327, 0.9462], ["N", 0.2831, 0.1408, 0.627], ["Al", 0.1632, 0.5089, 0.6454], ["Al", 0.9392, 0.2445, 0.807], ["O", 0.4906, 0.1655, 0.7593], ["O", 0.2286, 0.9031, 0.8638], ["Al", 0.3784, 0.0038, 0.8849], ["N", 0.8292, 0.1598, 0.6271], ["O", 0.1264, 0.1192, 0.7662], ["O", 0.6789, 0.1382, 0.6788], ["O", 0.9579, 0.94, 0.6272], ["N", 0.2543, 0.4106, 0.8627], ["Al", 0.2105, 0.7829, 0.7506], ["Al", 0.4761, 0.5184, 0.7469], ["Al", 0.3372, 0.8397, 0.6446], ["Si", 0.1752, 0.254, 0.8459], ["N", 0.2919, 0.4433, 0.7579], ["O", 0.294, 0.825, 0.6811], ["N", 0.6821, 0.4707, 0.9129], ["O", 0.1367, 0.1566, 0.9155], ["O", 0.7886, 0.8313, 0.6833], ["Al", 0.2902, 0.6287, 0.8377], ["Al", 0.2605, 0.9083, 0.825], ["O", 0.3898, 0.6571, 0.9633], ["O", 0.2266, 0.3765, 0.958], ["N", 0.1509, 0.3285, 0.6338], ["Al", 0.4966, 0.6639, 0.646], ["N", 0.479, 0.0159, 0.6327], ["Si", 0.2442, 0.5663, 0.7636], ["Al", 0.6759, 0.1551, 0.6434], ["Al", 0.0113, 0.477, 0.6912], ["O", 0.2995, 0.2198, 0.8394], ["N", 0.6338, 0.3084, 0.6309], ["O", 0.114, 0.2751, 0.8149], ["N", 0.8198, 0.6374, 0.6319], ["Al", 0.3306, 0.6995, 0.6997], ["O", 0.7946, 0.3953, 0.8704], ["O", 0.0458, 0.5539, 0.6255], ["O", 0.3113, 0.2068, 0.7181], ["N", 0.2939, 0.607, 0.7985], ["O", 0.3535, 0.8142, 0.8303], ["O", 0.9807, 0.3757, 0.6604], ["Si", 0.7639, 0.4095, 0.8], ["Al", 0.4627, 0.2222, 0.8347], ["Al", 0.3129, 0.311, 0.642], ["Al", 0.6188, 0.4637, 0.6459], ["N", 0.5685, 0.933, 0.781], ["O", 0.9438, 0.1343, 0.6761], ["Al", 0.5144, 0.2769, 0.9046], ["O", 0.983, 0.0556, 0.966], ["Si", 0.837, 0.0438, 0.857], ["O", 0.549, 0.7325, 0.915], ["Al", 0.2722, 0.269, 0.9358], ["N", 0.7593, 0.3577, 0.7668], ["O", 0.16, 0.8288, 0.6296], ["O", 0.5852, 0.5484, 0.9609], ["N", 0.9126, 0.3468, 0.7158], ["N", 0.0797, 0.5541, 0.9599], ["Al", 0.1611, 0.2852, 0.7757], ["O", 0.6434, 0.208, 0.9149], ["O", 0.4919, 0.0551, 0.9638], ["O", 0.803, 0.9255, 0.7711], ["N", 0.9705, 0.246, 0.7698], ["O", 0.6304, 0.7635, 0.8188], ["Al", 0.8321, 0.0187, 0.9485], ["O", 0.8462, 0.5771, 0.8028], ["Al", 0.7083, 0.922, 0.8008], ["O", 0.6788, 0.3562, 0.9637], ["O", 0.1821, 0.8622, 0.962], ["O", 0.5922, 0.3276, 0.7163], ["Al", 0.3258, 0.0257, 0.9495], ["O", 0.8867, 0.3719, 0.8181], ["Al", 0.9266, 0.3749, 0.7525], ["O", 0.8653, 0.0579, 0.9135], ["Al", 0.4691, 0.0391, 0.7816], ["O", 0.7667, 0.0393, 0.7281], ["Al", 0.1565, 0.4685, 0.8844], ["O", 0.7792, 0.1401, 0.9631], ["O", 0.4608, 0.4761, 0.6263], ["Al", 0.9336, 0.0753, 0.7522], ["N", 0.336, 0.6707, 0.6319], ["O", 0.0416, 0.3327, 0.9059], ["Al", 0.6103, 0.6814, 0.698], ["Al", 0.9558, 0.984, 0.6885], ["O", 0.0811, 0.5425, 0.7615], ["N", 0.4485, 0.3102, 0.6674], ["Al", 0.1715, 0.0572, 0.7345], ["O", 0.4057, 0.3635, 0.9087], ["Al", 0.9401, 0.7201, 0.8229], ["O", 0.6233, 0.3376, 0.8183], ["Si", 0.452, 0.3232, 0.7031], ["N", 0.922, 0.6548, 0.8582], ["N", 0.6138, 0.5727, 0.8631], ["Si", 0.6187, 0.7238, 0.8521], ["Al", 0.1358, 0.8299, 0.694], ["Al", 0.7515, 0.5395, 0.8773], ["O", 0.8296, 0.0681, 0.8216], ["Si", 0.0163, 0.1736, 0.9009], ["Al", 0.127, 0.9767, 0.6399], ["N", 0.1247, 0.5798, 0.8603], ["O", 0.5605, 0.4378, 0.7624], ["Si", 0.7055, 0.5057, 0.9462], ["N", 0.3162, 0.7041, 0.7384], ["Al", 0.4326, 0.4845, 0.8771], ["Al", 0.9885, 0.656, 0.6435], ["O", 0.6518, 0.7935, 0.6281], ["O", 0.4108, 0.0695, 0.8149], ["Al", 0.4009, 0.7926, 0.7954]]}, "structure_after_r2scan": {"lattice_angstrom": [[9.567, 5.524, 0.0], [-9.567, 5.524, 0.0], [0.0, 0.0, 47.617]], "sites_fractional": [["Ga", 0.9973, 0.4981, 0.5878], ["Ga", 0.161, 0.8253, 0.587], ["Ga", 0.9833, 0.9861, 0.5881], ["Ga", 0.1558, 0.3251, 0.5907], ["Ga", 0.3288, 0.6623, 0.5907], ["Ga", 0.3172, 0.1555, 0.5876], ["Ga", 0.4888, 0.4908, 0.5866], ["Ga", 0.6594, 0.8261, 0.5893], ["Ga", 0.4926, 0.9982, 0.5912], ["Ga", 0.6591, 0.3238, 0.5911], ["Ga", 0.8251, 0.6545, 0.5911], ["Ga", 0.8277, 0.1607, 0.5885], ["N", 0.1661, 0.6636, 0.5746], ["N", 0.3262, 0.9934, 0.5751], ["N", 0.1509, 0.1583, 0.5754], ["N", 0.3225, 0.4932, 0.5758], ["N", 0.4948, 0.8309, 0.5769], ["N", 0.4905, 0.3239, 0.5756], ["N", 0.6604, 0.6582, 0.5759], ["N", 0.8228, 0.9907, 0.5748], ["N", 0.6591, 0.1599, 0.5757], ["N", 0.8262, 0.4907, 0.5761], ["N", 0.9923, 0.8223, 0.5755], ["N", 0.9959, 0.3307, 0.5756], ["Ga", 0.1674, 0.6665, 0.5342], ["Ga", 0.3334, 0.9993, 0.5345], ["Ga", 0.1644, 0.1663, 0.5347], ["Ga", 0.3311, 0.4993, 0.5349], ["Ga", 0.4994, 0.8337, 0.5355], ["Ga", 0.4997, 0.332, 0.5348], ["Ga", 0.6669, 0.6661, 0.5349], ["Ga", 0.8319, 0.9989, 0.5344], ["Ga", 0.6653, 0.1659, 0.5352], ["Ga", 0.832, 0.4988, 0.5352], ["Ga", 0.9988, 0.8315, 0.5347], ["Ga", 0.0001, 0.3332, 0.5348], ["N", 0.0, 0.5, 0.5212], ["N", 0.1667, 0.8333, 0.5212], ["N", 0.0, 0.0, 0.5212], ["N", 0.1667, 0.3333, 0.5212], ["N", 0.3333, 0.6667, 0.5212], ["N", 0.3333, 0.1667, 0.5212], ["N", 0.5, 0.5, 0.5212], ["N", 0.6667, 0.8333, 0.5212], ["N", 0.5, 0.0, 0.5212], ["N", 0.6667, 0.3333, 0.5212], ["N", 0.8333, 0.6667, 0.5212], ["N", 0.8333, 0.1667, 0.5212], ["Ga", 0.0, 0.5, 0.4801], ["Ga", 0.1667, 0.8333, 0.4801], ["Ga", 0.0, 0.0, 0.4801], ["Ga", 0.1667, 0.3333, 0.4801], ["Ga", 0.3333, 0.6667, 0.4801], ["Ga", 0.3333, 0.1667, 0.4801], ["Ga", 0.5, 0.5, 0.4801], ["Ga", 0.6667, 0.8333, 0.4801], ["Ga", 0.5, 0.0, 0.4801], ["Ga", 0.6667, 0.3333, 0.4801], ["Ga", 0.8333, 0.6667, 0.4801], ["Ga", 0.8333, 0.1667, 0.4801], ["N", 0.1667, 0.6667, 0.4667], ["N", 0.3333, 1.0, 0.4667], ["N", 0.1667, 0.1667, 0.4667], ["N", 0.3333, 0.5, 0.4667], ["N", 0.5, 0.8333, 0.4667], ["N", 0.5, 0.3333, 0.4667], ["N", 0.6667, 0.6667, 0.4667], ["N", 0.8333, 1.0, 0.4667], ["N", 0.6667, 0.1667, 0.4667], ["N", 0.8333, 0.5, 0.4667], ["N", 0.0, 0.8333, 0.4667], ["N", 1.0, 0.3333, 0.4667], ["Ga", 0.1667, 0.6667, 0.4256], ["Ga", 0.3333, 1.0, 0.4256], ["Ga", 0.1667, 0.1667, 0.4256], ["Ga", 0.3333, 0.5, 0.4256], ["Ga", 0.5, 0.8333, 0.4256], ["Ga", 0.5, 0.3333, 0.4256], ["Ga", 0.6667, 0.6667, 0.4256], ["Ga", 0.8333, 1.0, 0.4256], ["Ga", 0.6667, 0.1667, 0.4256], ["Ga", 0.8333, 0.5, 0.4256], ["Ga", 0.0, 0.8333, 0.4256], ["Ga", 1.0, 0.3333, 0.4256], ["N", 0.0, 0.5, 0.4122], ["N", 0.1667, 0.8333, 0.4122], ["N", 0.0, 0.0, 0.4122], ["N", 0.1667, 0.3333, 0.4122], ["N", 0.3333, 0.6667, 0.4122], ["N", 0.3333, 0.1667, 0.4122], ["N", 0.5, 0.5, 0.4122], ["N", 0.6667, 0.8333, 0.4122], ["N", 0.5, 0.0, 0.4122], ["N", 0.6667, 0.3333, 0.4122], ["N", 0.8333, 0.6667, 0.4122], ["N", 0.8333, 0.1667, 0.4122], ["Ga", 0.0, 0.5, 0.3711], ["Ga", 0.1667, 0.8333, 0.3711], ["Ga", 0.0, 0.0, 0.3711], ["Ga", 0.1667, 0.3333, 0.3711], ["Ga", 0.3333, 0.6667, 0.3711], ["Ga", 0.3333, 0.1667, 0.3711], ["Ga", 0.5, 0.5, 0.3711], ["Ga", 0.6667, 0.8333, 0.3711], ["Ga", 0.5, 0.0, 0.3711], ["Ga", 0.6667, 0.3333, 0.3711], ["Ga", 0.8333, 0.6667, 0.3711], ["Ga", 0.8333, 0.1667, 0.3711], ["N", 0.1667, 0.6667, 0.3576], ["N", 0.3333, 1.0, 0.3576], ["N", 0.1667, 0.1667, 0.3576], ["N", 0.3333, 0.5, 0.3576], ["N", 0.5, 0.8333, 0.3576], ["N", 0.5, 0.3333, 0.3576], ["N", 0.6667, 0.6667, 0.3576], ["N", 0.8333, 1.0, 0.3576], ["N", 0.6667, 0.1667, 0.3576], ["N", 0.8333, 0.5, 0.3576], ["N", 0.0, 0.8333, 0.3576], ["N", 1.0, 0.3333, 0.3576], ["H", 0.3333, 1.0, 0.3362], ["H", 0.1667, 0.1667, 0.3362], ["H", 0.3333, 0.5, 0.3362], ["H", 0.5, 0.8333, 0.3362], ["H", 0.6667, 0.6667, 0.3362], ["H", 0.6667, 0.1667, 0.3362], ["H", 0.8333, 0.5, 0.3362], ["H", 0.0, 0.8333, 0.3362], ["H", 1.0, 0.3333, 0.3362], ["Ga", 0.0173, 0.5084, 0.9968], ["Ga", 0.1751, 0.8405, 0.0015], ["Ga", 0.0032, 0.0086, 0.0004], ["Ga", 0.1761, 0.3371, 0.9971], ["Ga", 0.3435, 0.672, 0.0002], ["Ga", 0.3365, 0.176, 0.001], ["Ga", 0.5125, 0.5083, 0.0004], ["Ga", 0.6777, 0.8439, 0.002], ["Ga", 0.5043, 0.0096, 0.0012], ["Ga", 0.6761, 0.343, 0.0031], ["Ga", 0.844, 0.6708, 0.9995], ["Ga", 0.8372, 0.1705, 0.0008], ["N", 0.1797, 0.6764, 0.0142], ["N", 0.3381, 0.0095, 0.0142], ["N", 0.1717, 0.1743, 0.0138], ["N", 0.3421, 0.5029, 0.0132], ["N", 0.5073, 0.8425, 0.013], ["N", 0.5063, 0.3405, 0.0136], ["N", 0.678, 0.6744, 0.0136], ["N", 0.8368, 0.0074, 0.0157], ["N", 0.672, 0.1742, 0.0144], ["N", 0.8475, 0.5073, 0.0135], ["N", 0.0052, 0.8394, 0.0127], ["N", 0.0087, 0.3373, 0.0115], ["Ga", 0.168, 0.6674, 0.0545], ["Ga", 0.3336, 0.001, 0.0549], ["Ga", 0.1669, 0.1683, 0.0544], ["Ga", 0.3337, 0.4995, 0.0542], ["Ga", 0.5003, 0.8342, 0.0545], ["Ga", 0.5001, 0.3341, 0.0549], ["Ga", 0.6685, 0.6676, 0.0547], ["Ga", 0.8338, 0.0011, 0.0555], ["Ga", 0.6676, 0.1672, 0.0551], ["Ga", 0.8368, 0.5019, 0.0544], ["Ga", 0.0002, 0.8341, 0.0542], ["Ga", 0.0019, 0.3344, 0.0534], ["N", 0.0, 0.5, 0.068], ["N", 0.1667, 0.8333, 0.068], ["N", 0.0, 0.0, 0.068], ["N", 0.1667, 0.3333, 0.068], ["N", 0.3333, 0.6667, 0.068], ["N", 0.3333, 0.1667, 0.068], ["N", 0.5, 0.5, 0.068], ["N", 0.6667, 0.8333, 0.068], ["N", 0.5, 0.0, 0.068], ["N", 0.6667, 0.3333, 0.068], ["N", 0.8333, 0.6667, 0.068], ["N", 0.8333, 0.1667, 0.068], ["Ga", 0.0, 0.5, 0.1091], ["Ga", 0.1667, 0.8333, 0.1091], ["Ga", 0.0, 0.0, 0.1091], ["Ga", 0.1667, 0.3333, 0.1091], ["Ga", 0.3333, 0.6667, 0.1091], ["Ga", 0.3333, 0.1667, 0.1091], ["Ga", 0.5, 0.5, 0.1091], ["Ga", 0.6667, 0.8333, 0.1091], ["Ga", 0.5, 0.0, 0.1091], ["Ga", 0.6667, 0.3333, 0.1091], ["Ga", 0.8333, 0.6667, 0.1091], ["Ga", 0.8333, 0.1667, 0.1091], ["N", 0.1667, 0.6667, 0.1225], ["N", 0.3333, 1.0, 0.1225], ["N", 0.1667, 0.1667, 0.1225], ["N", 0.3333, 0.5, 0.1225], ["N", 0.5, 0.8333, 0.1225], ["N", 0.5, 0.3333, 0.1225], ["N", 0.6667, 0.6667, 0.1225], ["N", 0.8333, 1.0, 0.1225], ["N", 0.6667, 0.1667, 0.1225], ["N", 0.8333, 0.5, 0.1225], ["N", 0.0, 0.8333, 0.1225], ["N", 1.0, 0.3333, 0.1225], ["Ga", 0.1667, 0.6667, 0.1636], ["Ga", 0.3333, 1.0, 0.1636], ["Ga", 0.1667, 0.1667, 0.1636], ["Ga", 0.3333, 0.5, 0.1636], ["Ga", 0.5, 0.8333, 0.1636], ["Ga", 0.5, 0.3333, 0.1636], ["Ga", 0.6667, 0.6667, 0.1636], ["Ga", 0.8333, 1.0, 0.1636], ["Ga", 0.6667, 0.1667, 0.1636], ["Ga", 0.8333, 0.5, 0.1636], ["Ga", 0.0, 0.8333, 0.1636], ["Ga", 1.0, 0.3333, 0.1636], ["N", 0.0, 0.5, 0.1771], ["N", 0.1667, 0.8333, 0.1771], ["N", 0.0, 0.0, 0.1771], ["N", 0.1667, 0.3333, 0.1771], ["N", 0.3333, 0.6667, 0.1771], ["N", 0.3333, 0.1667, 0.1771], ["N", 0.5, 0.5, 0.1771], ["N", 0.6667, 0.8333, 0.1771], ["N", 0.5, 0.0, 0.1771], ["N", 0.6667, 0.3333, 0.1771], ["N", 0.8333, 0.6667, 0.1771], ["N", 0.8333, 0.1667, 0.1771], ["Ga", 0.0, 0.5, 0.2182], ["Ga", 0.1667, 0.8333, 0.2182], ["Ga", 0.0, 0.0, 0.2182], ["Ga", 0.1667, 0.3333, 0.2182], ["Ga", 0.3333, 0.6667, 0.2182], ["Ga", 0.3333, 0.1667, 0.2182], ["Ga", 0.5, 0.5, 0.2182], ["Ga", 0.6667, 0.8333, 0.2182], ["Ga", 0.5, 0.0, 0.2182], ["Ga", 0.6667, 0.3333, 0.2182], ["Ga", 0.8333, 0.6667, 0.2182], ["Ga", 0.8333, 0.1667, 0.2182], ["N", 0.1667, 0.6667, 0.2316], ["N", 0.3333, 1.0, 0.2316], ["N", 0.1667, 0.1667, 0.2316], ["N", 0.3333, 0.5, 0.2316], ["N", 0.5, 0.8333, 0.2316], ["N", 0.5, 0.3333, 0.2316], ["N", 0.6667, 0.6667, 0.2316], ["N", 0.8333, 1.0, 0.2316], ["N", 0.6667, 0.1667, 0.2316], ["N", 0.8333, 0.5, 0.2316], ["N", 0.0, 0.8333, 0.2316], ["N", 1.0, 0.3333, 0.2316], ["H", 0.3333, 1.0, 0.253], ["H", 0.1667, 0.1667, 0.253], ["H", 0.3333, 0.5, 0.253], ["H", 0.5, 0.8333, 0.253], ["H", 0.6667, 0.6667, 0.253], ["H", 0.6667, 0.1667, 0.253], ["H", 0.8333, 0.5, 0.253], ["H", 0.0, 0.8333, 0.253], ["H", 1.0, 0.3333, 0.253], ["O", 0.0896, 0.8457, 0.8129], ["O", 0.6903, 0.8473, 0.9625], ["Al", 0.5535, 0.6893, 0.9483], ["O", 0.481, 0.4784, 0.7098], ["N", 0.0724, 0.9209, 0.6748], ["O", 0.5899, 0.7061, 0.7354], ["Al", 0.6501, 0.8816, 0.7485], ["O", 0.7485, 0.1111, 0.8668], ["N", 0.5069, 0.18, 0.8695], ["Al", 0.0529, 0.6885, 0.9452], ["O", 0.3184, 0.173, 0.9618], ["O", 0.6172, 0.602, 0.6641], ["Al", 0.4491, 0.1655, 0.6432], ["O", 0.4788, 0.709, 0.6819], ["O", 0.4176, 0.8705, 0.8975], ["O", 0.3651, 0.085, 0.9151], ["O", 0.0028, 0.0239, 0.7227], ["Al", 0.6598, 0.1853, 0.9486], ["O", 0.2738, 0.5872, 0.9094], ["O", 0.3031, 0.8668, 0.7802], ["Si", 0.9678, 0.2257, 0.6483], ["Al", 0.9328, 0.4951, 0.8453], ["N", 0.4431, 0.6707, 0.8636], ["N", 0.1518, 0.8695, 0.7308], ["Si", 0.6066, 0.3228, 0.7511], ["Al", 0.0961, 0.7304, 0.8758], ["O", 0.8594, 0.6343, 0.9593], ["Al", 0.6888, 0.2191, 0.8771], ["O", 0.1939, 0.5405, 0.683], ["Al", 0.8044, 0.1625, 0.7028], ["O", 0.0094, 0.6308, 0.6806], ["O", 0.0873, 0.7278, 0.9115], ["N", 0.0097, 0.1331, 0.8644], ["Si", 0.4257, 0.7302, 0.8955], ["O", 0.7463, 0.868, 0.864], ["Al", 0.7857, 0.7724, 0.6471], ["Al", 0.2188, 0.5277, 0.945], ["N", 0.2801, 0.1346, 0.6272], ["Al", 0.1594, 0.5027, 0.6456], ["Al", 0.9363, 0.2266, 0.8067], ["O", 0.4982, 0.1607, 0.7588], ["O", 0.2294, 0.8997, 0.8633], ["Al", 0.3801, 0.9995, 0.8842], ["N", 0.8272, 0.1547, 0.627], ["O", 0.1248, 0.1096, 0.7662], ["O", 0.6769, 0.1294, 0.6788], ["O", 0.9566, 0.9367, 0.6263], ["N", 0.2474, 0.4012, 0.8628], ["Al", 0.2036, 0.7684, 0.7508], ["Al", 0.4697, 0.5092, 0.7467], ["Al", 0.3353, 0.8338, 0.6447], ["Si", 0.1722, 0.246, 0.8458], ["N", 0.2846, 0.4318, 0.7563], ["O", 0.2897, 0.8174, 0.6807], ["N", 0.6813, 0.4665, 0.9128], ["O", 0.1326, 0.1515, 0.9154], ["O", 0.7821, 0.8243, 0.6833], ["Al", 0.2856, 0.6249, 0.8366], ["Al", 0.2584, 0.9017, 0.8246], ["O", 0.3875, 0.6525, 0.9627], ["O", 0.2244, 0.3719, 0.9576], ["N", 0.1485, 0.3229, 0.6333], ["Al", 0.4933, 0.6569, 0.6461], ["N", 0.4771, 0.0105, 0.6324], ["Si", 0.2446, 0.5584, 0.7633], ["Al", 0.6739, 0.1486, 0.6437], ["Al", 0.0097, 0.4683, 0.6917], ["O", 0.2977, 0.2135, 0.8393], ["N", 0.6305, 0.302, 0.6309], ["O", 0.1118, 0.264, 0.8146], ["N", 0.8184, 0.6328, 0.6316], ["Al", 0.3285, 0.6934, 0.6998], ["O", 0.7915, 0.3974, 0.8682], ["O", 0.0429, 0.5494, 0.6255], ["O", 0.3093, 0.1932, 0.7175], ["N", 0.2927, 0.6014, 0.7979], ["O", 0.3538, 0.8108, 0.8298], ["O", 0.9784, 0.3689, 0.6604], ["Si", 0.7652, 0.389, 0.8012], ["Al", 0.4596, 0.2152, 0.8343], ["Al", 0.3095, 0.3047, 0.6426], ["Al", 0.6141, 0.4549, 0.6467], ["N", 0.5682, 0.9253, 0.7808], ["O", 0.9434, 0.1255, 0.6757], ["Al", 0.5142, 0.2733, 0.904], ["O", 0.9791, 0.0437, 0.9652], ["Si", 0.8321, 0.0353, 0.8568], ["O", 0.5446, 0.7243, 0.9143], ["Al", 0.2704, 0.2642, 0.9351], ["N", 0.7652, 0.3636, 0.7667], ["O", 0.1591, 0.8242, 0.6288], ["O", 0.5851, 0.5456, 0.9609], ["N", 0.9096, 0.3374, 0.7159], ["N", 0.0793, 0.5504, 0.9599], ["Al", 0.1594, 0.2765, 0.7755], ["O", 0.6473, 0.2075, 0.914], ["O", 0.4929, 0.0532, 0.9632], ["O", 0.8003, 0.9134, 0.7707], ["N", 0.9681, 0.2354, 0.7693], ["O", 0.6338, 0.751, 0.8186], ["Al", 0.8304, 0.0139, 0.9479], ["O", 0.8704, 0.5525, 0.8118], ["Al", 0.7057, 0.9086, 0.8006], ["O", 0.6786, 0.3528, 0.9634], ["O", 0.1837, 0.8598, 0.9621], ["O", 0.5933, 0.3237, 0.7164], ["Al", 0.3259, 0.0222, 0.9487], ["O", 0.8753, 0.341, 0.8184], ["Al", 0.9283, 0.3693, 0.7527], ["O", 0.8618, 0.0535, 0.9131], ["Al", 0.4675, 0.0319, 0.7814], ["O", 0.7638, 0.0281, 0.7278], ["Al", 0.148, 0.4628, 0.883], ["O", 0.7794, 0.1373, 0.9627], ["O", 0.4569, 0.4687, 0.6263], ["Al", 0.9323, 0.0648, 0.7522], ["N", 0.3337, 0.6653, 0.6315], ["O", 0.0374, 0.3277, 0.9054], ["Al", 0.6051, 0.672, 0.6983], ["Al", 0.9505, 0.9733, 0.6888], ["O", 0.0817, 0.5397, 0.7608], ["N", 0.4464, 0.3035, 0.6674], ["Al", 0.1694, 0.0461, 0.735], ["O", 0.404, 0.3577, 0.9086], ["Al", 0.9378, 0.7209, 0.8255], ["O", 0.618, 0.3273, 0.8167], ["Si", 0.4503, 0.3146, 0.7035], ["N", 0.9207, 0.6669, 0.8612], ["N", 0.6078, 0.5635, 0.863], ["Si", 0.6143, 0.7146, 0.8521], ["Al", 0.1296, 0.8184, 0.6945], ["Al", 0.7504, 0.5397, 0.8775], ["O", 0.828, 0.0525, 0.8214], ["Si", 0.0132, 0.1689, 0.9004], ["Al", 0.1227, 0.9694, 0.6399], ["N", 0.1173, 0.5758, 0.8586], ["O", 0.5573, 0.4318, 0.762], ["Si", 0.7054, 0.5025, 0.9458], ["N", 0.3153, 0.6969, 0.738], ["Al", 0.4263, 0.4767, 0.8764], ["Al", 0.9867, 0.6524, 0.6441], ["O", 0.6485, 0.7849, 0.6278], ["O", 0.4065, 0.0633, 0.8142], ["Al", 0.3982, 0.786, 0.7949]]}, "definitions": "The barrier for holes is the channel's valence edge less the insulator's, and that for electrons is the insulator's conduction edge less the channel's. By our own rule, the glass's valence edge passes over one filled level for every 20 anions, which in oxides usually puts it 0.2 to 0.7 eV under the highest, and with nitrogen can put it further. Its conduction edge passes over up to as many empty levels that are spread over fewer than ten atoms.", "run_times": ["r²SCAN and HSE06 on the channel's crystal (4 atoms): 11 s on 16 vCPUs (Intel Xeon).", "melt, quench and vibrations of the glass with PET-MAD, 6 runs (127 atoms): 1,505 to 2,962 s each on 4 vCPUs (AMD EPYC, Intel Xeon).", "r²SCAN relaxation of the glass in the DFT code, 6 runs (127 atoms): 155 to 329 s each on 16 vCPUs (Intel Xeon).", "levels of the glass in the DFT code, once with HSE06 and twice with dielectric-dependent PBE0, 6 runs (127 atoms): 204 to 456 s each on 16 vCPUs (Intel Xeon).", "melt and quench of the insulator on the channel with PET-MAD, 10 runs (312 atoms): 1,148 to 1,841 s each on 16 vCPUs (AMD EPYC).", "r²SCAN relaxation of the stack in the DFT code, 10 runs (402 atoms): 343 to 545 s each on 16 vCPUs (AMD EPYC, Intel Xeon)."]}